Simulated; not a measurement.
{"formula": "Sr2CrO5", "space_group": "C2/m", "property": "dielectric response", "method": {"name": "r²SCAN perturbation theory, at 0 K", "program": "dft"}, "notes": ["In our tests on crystals that have gaps under 1.5 eV and no Pb or Bi, the electronic permittivity was up to 40% off.", "The indices and the reflectance, at normal incidence, hold well below the gap and above the vibrations, and the polarisability is by Clausius and Mossotti's relation. A single permittivity is a mean over directions, and the single index and the reflectance follow from the mean electronic permittivity. The principal indices are listed lowest first, and the birefringence is their spread.", "Tensors have x along a and y in the plane of a and b, and a Born tensor is that of the atom at its site's listed position, with a row for each direction of the field. An element's sites are numbered in the structure's order.", "The listed frequencies are harmonic, at Γ and transverse, with each degenerate set given once, and a negative one is imaginary. Stability away from Γ wasn't calculated."], "caution": "Some of these results are doubtful; see the notes after them.", "structure": {"cell": {"a": 13.186, "b": 5.84, "c": 7.247, "beta": 112.35}, "sites": [["Sr", "4i", -0.0025, 0, 0.2423], ["Sr", "4i", 0.3508, 0, 0.8909], ["Cr", "4i", 0.3226, 0, 0.3567], ["O", "4g", 0, 0.2481, 0], ["O", "4i", 0.2018, 0, 0.3695], ["O", "4i", 0.4139, 0, 0.5836], ["O", "8j", 0.1659, 0.2699, 0.7689]], "relaxed_in": "r²SCAN", "starting_structure": "a calculated one from the Open Quantum Materials Database"}, "values": {"static_permittivity": null, "electronic_permittivity": 3.77, "ionic_permittivity": null, "refractive_index": 1.94, "principal_refractive_indices": [1.893, 1.952, 1.975], "birefringence": 0.082, "reflectance_below_the_gap": 0.102, "electronic_polarisability_Å3_per_formula_unit": 14.8, "static_permittivity_tensor": null, "electronic_permittivity_tensor": [[3.59, 0, -0.02], [0, 3.81, 0], [-0.02, 0, 3.9]], "born_charges_e": [{"site": "Sr1", "mean": 2.67, "tensor": [[2.65, 0, -0.05], [0, 2.97, 0], [-0.44, 0, 2.38]]}, {"site": "Sr2", "mean": 2.5, "tensor": [[2.44, 0, 0.16], [0, 2.43, 0], [0.16, 0, 2.65]]}, {"site": "Cr", "mean": 3.0, "tensor": [[2.9, 0, -0.33], [0, 2.92, 0], [0, 0, 3.18]]}, {"site": "O1", "mean": -2.49, "tensor": [[-2.19, 0, -0.17], [0, -2.7, 0], [0.1, 0, -2.59]]}, {"site": "O2", "mean": -1.32, "tensor": [[-2.85, 0, 0.01], [0, -0.59, 0], [0.01, 0, -0.52]]}, {"site": "O3", "mean": -1.29, "tensor": [[-0.81, 0, -0.47], [0, -0.53, 0], [-0.58, 0, -2.54]]}, {"site": "O4", "mean": -1.53, "tensor": [[-1.07, -0.48, 0.42], [-0.54, -2.25, 0.94], [0.37, 0.89, -1.28]]}], "infrared_active_frequencies_cm-1": [-24, 79, 86, 102, 125, 130, 147, 176, 181, 350, 354, 375, 381, 386, 412, 422, 451, 857, 873, 940, 952], "permittivity_that_each_adds": null, "other_optical_frequencies_cm-1": [36, 49, 66, 92, 96, 106, 124, 147, 166, 170, 182, 224, 315, 351, 359, 366, 402, 404, 425, 532, 874, 883, 942, 947], "highest_polar_longitudinal_frequency_cm-1": 993}, "ground_state": {"method": "r²SCAN", "program": "dft", "energy_above_hull_meV_per_atom": 61, "magnetic_order": "none"}, "notes_on_the_results": {"notes": ["The least direct gap is only 1.11 eV in r²SCAN, whose gaps are usually too narrow, so the electronic permittivity and the figures that grow with it may be too large. In our tests r²SCAN's ε∞ was 7% above measurement in GaAs, but 29% in Cu₂O, whose band edge has d states.", "The static permittivity is too unsure to count as a result. A polar vibration, at 24i cm⁻¹, is too near zero to tell whether the crystal would distort, since for such a vibration a real frequency under 30 cm⁻¹ can't be told from an imaginary one. From the electrons and the real vibrations alone, the static permittivity would be 10.0 along b, and from 6.88 to 12.5 in the plane of a and c, with a mean of 9.79. That leaves out a polar vibration that came out imaginary or at zero, so a real crystal's value may be far higher for a field along that vibration's dipole.", "The lowest optical vibration's kinetic energy is 80% O and 13% Sr, and the highest one's 69% O and 31% Cr.", "By site, the lowest vibration's kinetic energy is 41% O3, 34% O4 and 12% Sr1.", "The structure's symmetry forbids piezoelectricity.", "The remaining notes are on the crystal's structure and ground state.", "At its size, the gap in r²SCAN is typically 20 to 40% too narrow, by our tests, and can be under half the real one."], "on_the_method": {"known_error": "In our tests against measurements, in r²SCAN, electronic permittivities under 5, in transition metals' compounds, were typically 10% off (4 crystals)."}}, "run_times": {"this_property": ["r²SCAN DFPT Γ-point phonons, permittivity and Born charges with their ground state (16 atoms, 96 k-points, further k-points of its own for the field's response): 66 s on 16 vCPUs (AMD EPYC)."]}}